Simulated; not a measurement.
{"series": "Ru(MeCp)2* → Ru(MeCp)* + (MeCp)* (MeCp is methylcyclopentadienyl, C6H7) on Ru(0001)", "what_changes": "the layer that covers the face", "about": "These values are gathered from the members' own records, and the series may have further members that aren't given here. A pair of members is compared in the methods that have both. The methods disagree on it if two put it in opposite orders, each by more than any stated margin, and it's otherwise too close to tell if one is within that margin. Signs are counted likewise. A percentage is null where the mean size is within the margin. Agreement between methods doesn't show that they're right.", "quantities": [{"quantity": "the top above the free molecule, in eV", "methods_and_checks": ["Plane-wave PAW DFT. rev-vdW-DF2 made the structures and vibrations, from starts that learned potentials proposed, and r²SCAN+rVV10, optB88-vdW and RPBE are single points on those structures. optB88-vdW is close kin to rev-vdW-DF2, so their agreement shows little. RPBE has no dispersion, so it binds large fragments too weakly, to the slab and to each other. A star marks what is adsorbed. Energies are electronic, with no zero-point energy unless they say so. PET-MAD ran with D3 dispersion. A covered cell keeps its whole layer, and no barrier to getting through that is counted. Against 15 barriers of small molecules on Ru, Rh, Ir and NiAl, derived from measurements (three are those of functionals that match molecular beams, one of them RPBE), the mean absolute error was 0.41 eV (46% of the mean size) in rev-vdW-DF2, 0.50 (55%) in r²SCAN+rVV10, 0.35 (39%) in optB88-vdW and 0.16 (18%) in RPBE. On average rev-vdW-DF2 put the 7 from the gas 0.56 eV (77%) too low, the 5 splittings on the surface 0.29 eV (31%) too low and the 3 recombinations 0.28 eV (22%) too high. In rev-vdW-DF2, 29 differences between them of over 0.2 eV (0.87 on average) were 58% off, and 86% had the right sign. So rev-vdW-DF2 missed our pass mark (0.2 eV and 25%, with differences under 50% off and 85% right in sign). RPBE met it. Trends between faces are barely tested. No measured case had a halogen, a precursor or a large ligand, or was on Mo or a silicide. That check is of clean faces. Among spectators only two values were checked, water's binding among O on Ru and CO's barrier to burning among O on Rh (with 0.44 of a layer, against the measured 0.5), and the mean absolute error was 0.18 eV (20% of the mean size) in rev-vdW-DF2, 0.33 (37%) in r²SCAN+rVV10, 0.18 (21%) in optB88-vdW and 0.27 (30%) in RPBE. These are too few for a pass."], "members": [{"member": "none", "note": "The saddle's mode hardly changes the reacting Ru–C distance, so it's mainly another motion, such as a turn, a slide or an approach to the slab.", "rev-vdW-DF2": -0.07, "r²SCAN+rVV10": -0.37, "optB88-vdW": 0.0, "RPBE": 1.92}, {"member": "(MeCp)*, 2 in the cell, or 1.3 a nm² (MeCp is methylcyclopentadienyl, C6H7)", "note": "The reactants are still whole on both sides of this saddle, so it only changes how they're bound. Its own record lists doubts.", "rev-vdW-DF2": 0.47, "r²SCAN+rVV10": 0.25, "optB88-vdW": 0.45, "RPBE": 2.58}, {"member": "CO*, 12 in the cell, or 7.5 a nm²", "note": "Its own record lists doubts.", "rev-vdW-DF2": -0.28, "r²SCAN+rVV10": -0.6, "optB88-vdW": -0.2, "RPBE": 3.04}, {"member": "NH*, 12 in the cell, or 7.5 a nm²", "note": "The reactants are still whole on both sides of this saddle, so it only changes how they're bound. Its own record lists doubts. ", "rev-vdW-DF2": 1.03, "r²SCAN+rVV10": 0.71, "optB88-vdW": 1.06, "RPBE": 3.38}, {"member": "O*, 12 in the cell, or 7.5 a nm²", "note": "The reactants are still whole on both sides of this saddle, so it only changes how they're bound. Its own record lists doubts.", "rev-vdW-DF2": 0.54, "r²SCAN+rVV10": 0.3, "optB88-vdW": 0.33, "RPBE": 2.55}, {"member": "H*, 16 in the cell, or 10.1 a nm²", "note": "The reactants are still whole on both sides of this saddle, so it only changes how they're bound. Its own record lists doubts.", "rev-vdW-DF2": 0.33, "r²SCAN+rVV10": 0.04, "optB88-vdW": 0.36, "RPBE": 2.48}], "agreement": {"margin": 0.05, "all methods but RPBE": {"on_each_member's_sign": {"agree": 4, "disagree": 0, "too_close_to_tell": 2}, "on_each_pair's_order": {"agree": 13, "disagree": 1, "too_close_to_tell": 1}}, "all methods": {"on_each_member's_sign": {"agree": 3, "disagree": 2, "too_close_to_tell": 1}, "on_each_pair's_order": {"agree": 9, "disagree": 5, "too_close_to_tell": 1}}, "r²SCAN+rVV10 against rev-vdW-DF2": {"on_each_member's_sign": {"agree": 5, "disagree": 0, "too_close_to_tell": 1}, "on_each_pair's_order": {"agree": 14, "disagree": 0, "too_close_to_tell": 1}, "mean_difference": -0.282, "mean_absolute_difference_as_percent_of_the_mean_size": 62.1, "mean_absolute_difference_in_changes_between_members_as_percent_of_their_mean_size": 8.8}, "optB88-vdW against rev-vdW-DF2": {"on_each_member's_sign": {"agree": 5, "disagree": 0, "too_close_to_tell": 1}, "on_each_pair's_order": {"agree": 13, "disagree": 1, "too_close_to_tell": 1}, "mean_difference": -0.00333, "mean_absolute_difference_as_percent_of_the_mean_size": 16.2, "mean_absolute_difference_in_changes_between_members_as_percent_of_their_mean_size": 20.2}, "RPBE against rev-vdW-DF2": {"on_each_member's_sign": {"agree": 4, "disagree": 2}, "on_each_pair's_order": {"agree": 10, "disagree": 4, "too_close_to_tell": 1}, "mean_difference": 2.32, "mean_absolute_difference_as_percent_of_the_mean_size": 512.1, "mean_absolute_difference_in_changes_between_members_as_percent_of_their_mean_size": 90.5}}}]}